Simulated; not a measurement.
{"material": "amorphous Hf₀.₉La₀.₁O₁.₉₅ on Si₃Ge", "family": "amorphous insulators on silicon, germanium and other cubic channels", "design": {"channel": "Si3Ge", "host": "Hf", "guest": "La", "share": 0.1, "nitrogen": 0}, "what": "one periodic stack of amorphous Hf₀.₉La₀.₁O₁.₉₅ and Si₃Ge(001), with two interfaces", "formula": "Hf34La4Ge24O90Si64", "method": "A stack is periodic, with two abrupt interfaces on Si₃Ge(001), and has no native oxide, interlayer, hydrogen or fixed charge. The insulator has just enough extra anions to take the electrons of the faces' cut bonds. The channel is an unstrained, ordered cell of eight atoms, and not a random alloy. The insulator was melted and quenched between the faces by the learned potential PET-MAD, with every mass set to 25 u, under restraints that keep the channel whole, its back bonds free of anions, the anions apart and the film unpolarised. Then r²SCAN relaxed it for up to about eight steps at one k-point, with the channel's inner planes held, and lined up the two sides by the potentials at their atoms. The insulator's edges are medians over 6 cells of the glass alone, which PET-MAD quenched and r²SCAN relaxed. They are from PBE0 with 1/ε∞ of exact exchange, in one snapshot of PET-MAD's zero-point and 300 K vibrations. The channel's edges are HSE06's at r²SCAN's lattice, with the valence edge raised as spin–orbit coupling raises r²SCAN's. The code is our DFT code, but for the channel's lattice and spin–orbit shift and the glass's ε∞, which are VASP's.", "check_against_measurements": {"summary": "This method failed its check, against internal photoemission from one group on 12 channels and photoemission from seven groups on silicon. Between channels, a change in the insulator's conduction edge over the channel's valence edge was 0.68 eV off (root mean square), where 0.5 was allowed and predicting no change gives 0.70. A change of insulator was 0.69 eV off for electrons, against 0.64, and 0.87 for holes, against 0.92. Without silica, both were about twice as far off as predicting no change. Against internal photoemission, the conduction edges of insulators other than silica lay 0.5 eV too low on silicon, on average, and 0.5 eV too high on germanium. Barriers for holes were 0.7 eV too high on average, and Al₂O₃'s and HfO₂'s on silicon 0.9 to 2.3 eV too high. Nine of the alloy channels weren't compared, SiGe among them. The channel's gap, which the barrier for electrons subtracts, is unchecked, as are the density, the permittivity and the bonds.", "properties": {}}, "caveats": ["The potential feels no long-range field, and it sets where the ions near the interface end up, and so the interface's dipole. Melting eight pairs again in r²SCAN moved their mean barriers by up to 0.7 eV, and the standard errors leave that out.", "A stack has a gap if r²SCAN gives it over 0.3 eV at its one k-point. The others are averaged in, and the mean is unsound if they are the majority.", "By our own rule, a cell is partly crystallised if its cations' strongest Bragg peak is over half a perfect crystal's. Glassy ones have 0.15 to 0.4 of it, and some lie between.", "The hybrid's gaps of these glasses can miss those of real films by about 2 eV either way. Silica's is 9.9 eV against a measured 8.9 (Afanas'ev and Stesmans, 2000)."], "against_photoemission": "This very pair wasn't compared. In the check's HfO₂ on Si, the insulator's conduction edge over the channel's valence edge is 0.65 eV below the median of 3 series of measurements (whose values span 0.1 eV), and the barrier for holes is 1.12 eV above the median of 6 series of measurements (whose values span 0.6 eV). In the check's Hf₀.₉Si₀.₁O₂ on Si, the insulator's conduction edge over the channel's valence edge is 0.25 eV below one group's measured value, and the barrier for holes is 0.63 eV above one group's measured value. This design may miss by another amount.", "this_stack": {"electron_barrier_ev": 1.677, "hole_barrier_ev": 3.484, "r2scan_gap_at_one_k_point_ev": 1.026}, "mean_of_all_stacks": {"electron_barrier_ev": 1.855, "hole_barrier_ev": 3.307, "percent_with_a_gap": 100.0}, "partly_crystallised": false, "strongest_bragg_peak_of_the_cations": 0.338, "mean_atom_of_the_channel_faces": {"bonds_to_insulator_anions": 2.0, "bonds_to_insulator_cations": 0.0, "bonds_along_the_face": 0.0, "share_with_under_four_bonds": 0.062}, "largest_force_left_ev_angstrom": 0.929, "quench_ps": 13.8, "structure_from_learned_potential": {"lattice_angstrom": [[10.99, 0.0, 0.0], [0.0, 10.99, 0.0], [0.0, 0.0, 30.645]], "sites_fractional": [["Si", 0.0223, 0.0068, 0.4497], ["Si", 0.2244, 0.2145, 0.45], ["Si", 0.0324, 0.5193, 0.455], ["Si", 0.2443, 0.7207, 0.4499], ["Si", 0.5224, 0.0382, 0.4509], ["Si", 0.7486, 0.2229, 0.4532], ["Si", 0.5236, 0.5279, 0.4489], ["Si", 0.7395, 0.7243, 0.4517], ["Ge", 0.1245, 0.37, 0.4076], ["Si", 0.3774, 0.1291, 0.4042], ["Ge", 0.1311, 0.8652, 0.4062], ["Si", 0.3816, 0.6234, 0.4022], ["Ge", 0.6348, 0.3733, 0.4098], ["Si", 0.8816, 0.119, 0.4053], ["Ge", 0.6269, 0.8767, 0.4087], ["Si", 0.8867, 0.6228, 0.4081], ["Si", 0.9982, 0.2501, 0.3599], ["Ge", 0.2534, 0.9981, 0.3595], ["Si", 0.9998, 0.7496, 0.36], ["Ge", 0.2508, 0.4965, 0.3594], ["Si", 0.5029, 0.2555, 0.3605], ["Ge", 0.7519, 0.9989, 0.3597], ["Si", 0.502, 0.7546, 0.3596], ["Ge", 0.7555, 0.5004, 0.361], ["Si", 0.1236, 0.1264, 0.3138], ["Si", 0.3764, 0.3736, 0.3138], ["Si", 0.1236, 0.6264, 0.3138], ["Si", 0.3764, 0.8736, 0.3138], ["Si", 0.6236, 0.1264, 0.3138], ["Si", 0.8764, 0.3736, 0.3138], ["Si", 0.6236, 0.6264, 0.3138], ["Si", 0.8764, 0.8736, 0.3138], ["Si", 0.9986, 0.0014, 0.27], ["Si", 0.2514, 0.2486, 0.27], ["Si", 0.9986, 0.5014, 0.27], ["Si", 0.2514, 0.7486, 0.27], ["Si", 0.4986, 0.0014, 0.27], ["Si", 0.7514, 0.2486, 0.27], ["Si", 0.4986, 0.5014, 0.27], ["Si", 0.7514, 0.7486, 0.27], ["Ge", 0.1236, 0.3736, 0.2251], ["Si", 0.3764, 0.1264, 0.2251], ["Ge", 0.1236, 0.8736, 0.2251], ["Si", 0.3764, 0.6264, 0.2251], ["Ge", 0.6236, 0.3736, 0.2251], ["Si", 0.8764, 0.1264, 0.2251], ["Ge", 0.6236, 0.8736, 0.2251], ["Si", 0.8764, 0.6264, 0.2251], ["Si", 0.9986, 0.2486, 0.1793], ["Ge", 0.2514, 0.0014, 0.1793], ["Si", 0.9986, 0.7486, 0.1793], ["Ge", 0.2514, 0.5014, 0.1793], ["Si", 0.4986, 0.2486, 0.1793], ["Ge", 0.7514, 0.0014, 0.1793], ["Si", 0.4986, 0.7486, 0.1793], ["Ge", 0.7514, 0.5014, 0.1793], ["Si", 0.1236, 0.1264, 0.1345], ["Si", 0.3764, 0.3736, 0.1345], ["Si", 0.1236, 0.6264, 0.1345], ["Si", 0.3764, 0.8736, 0.1345], ["Si", 0.6236, 0.1264, 0.1345], ["Si", 0.8764, 0.3736, 0.1345], ["Si", 0.6236, 0.6264, 0.1345], ["Si", 0.8764, 0.8736, 0.1345], ["Si", 0.9925, 0.0067, 0.0928], ["Si", 0.2504, 0.2491, 0.0888], ["Si", 0.9942, 0.5011, 0.0892], ["Si", 0.2555, 0.7498, 0.0914], ["Si", 0.4962, 0.9988, 0.0886], ["Si", 0.7461, 0.2575, 0.0904], ["Si", 0.4994, 0.4994, 0.0903], ["Si", 0.7502, 0.7513, 0.0887], ["Ge", 0.1188, 0.3717, 0.0438], ["Si", 0.3715, 0.1227, 0.043], ["Ge", 0.1178, 0.8752, 0.053], ["Si", 0.3838, 0.6297, 0.0459], ["Ge", 0.627, 0.3846, 0.0427], ["Si", 0.8683, 0.1299, 0.0496], ["Ge", 0.6237, 0.8763, 0.0413], ["Si", 0.8675, 0.6215, 0.0436], ["Si", 0.0475, 0.2648, 0.9807], ["Ge", 0.2069, 0.0133, 0.9999], ["Si", 0.0111, 0.7437, 0.0069], ["Ge", 0.2263, 0.5341, 0.0022], ["Si", 0.5137, 0.2354, 0.0024], ["Ge", 0.7359, 0.0327, 0.9969], ["Si", 0.5205, 0.7288, 0.9967], ["Ge", 0.7475, 0.5097, 0.9871], ["Hf", 0.1054, 0.4736, 0.8929], ["O", 0.2439, 0.9688, 0.6052], ["O", 0.3114, 0.7671, 0.4939], ["Hf", 0.391, 0.4001, 0.9138], ["O", 0.5473, 0.2321, 0.6011], ["O", 0.8834, 0.5962, 0.6886], ["O", 0.4181, 0.0899, 0.673], ["O", 0.3039, 0.8653, 0.6984], ["O", 0.9004, 0.6638, 0.8068], ["La", 0.2297, 0.6875, 0.5565], ["O", 0.4475, 0.7645, 0.9528], ["O", 0.6638, 0.3737, 0.8212], ["Hf", 0.0174, 0.2862, 0.8181], ["Hf", 0.4963, 0.8719, 0.8301], ["Hf", 0.6681, 0.0816, 0.5936], ["Hf", 0.8996, 0.7338, 0.7486], ["O", 0.9475, 0.1142, 0.8903], ["O", 0.479, 0.439, 0.6174], ["O", 0.0145, 0.7242, 0.5648], ["Hf", 0.4545, 0.1108, 0.7422], ["Hf", 0.6069, 0.5594, 0.7966], ["O", 0.2608, 0.5144, 0.9458], ["La", 0.39, 0.3581, 0.5413], ["O", 0.9436, 0.3681, 0.8747], ["O", 0.4295, 0.2733, 0.8701], ["O", 0.1853, 0.7109, 0.825], ["O", 0.4577, 0.4855, 0.4931], ["O", 0.6693, 0.6154, 0.8516], ["O", 0.9789, 0.4606, 0.4993], ["O", 0.0584, 0.6449, 0.8939], ["O", 0.1041, 0.5646, 0.6552], ["O", 0.7872, 0.9677, 0.8122], ["O", 0.4475, 0.2946, 0.711], ["Hf", 0.0018, 0.9627, 0.9242], ["O", 0.1056, 0.3368, 0.9401], ["O", 0.6213, 0.6361, 0.4641], ["O", 0.627, 0.8505, 0.8835], ["O", 0.1202, 0.6554, 0.9891], ["O", 0.7773, 0.7686, 0.5012], ["Hf", 0.9515, 0.6486, 0.622], ["O", 0.1226, 0.111, 0.4632], ["O", 0.8998, 0.27, 0.9736], ["O", 0.0815, 0.1179, 0.9817], ["O", 0.4277, 0.3003, 0.967], ["O", 0.3031, 0.6965, 0.6352], ["O", 0.9965, 0.8684, 0.7835], ["O", 0.2537, 0.2325, 0.6113], ["Hf", 0.5749, 0.2217, 0.8416], ["O", 0.3376, 0.9363, 0.8465], ["La", 0.5595, 0.8329, 0.5276], ["Hf", 0.8532, 0.2493, 0.9107], ["O", 0.5061, 0.581, 0.6989], ["Hf", 0.4032, 0.2714, 0.6469], ["O", 0.833, 0.7943, 0.6133], ["O", 0.7362, 0.4427, 0.5543], ["O", 0.5139, 0.7961, 0.6636], ["O", 0.0133, 0.0919, 0.6571], ["O", 0.7476, 0.3714, 0.6692], ["Hf", 0.7054, 0.5519, 0.6954], ["O", 0.9801, 0.9796, 0.5856], ["O", 0.2769, 0.2614, 0.4955], ["O", 0.4246, 0.4888, 0.787], ["O", 0.7163, 0.673, 0.7456], ["Hf", 0.0068, 0.7669, 0.8424], ["O", 0.931, 0.3847, 0.7604], ["O", 0.9734, 0.9407, 0.4937], ["Hf", 0.3901, 0.9322, 0.6405], ["O", 0.0959, 0.4577, 0.8245], ["O", 0.3225, 0.1217, 0.7818], ["Hf", 0.8936, 0.8612, 0.544], ["La", 0.2641, 0.7722, 0.9027], ["Hf", 0.8701, 0.2246, 0.6625], ["Hf", 0.4525, 0.77, 0.7267], ["O", 0.47, 0.9921, 0.4968], ["O", 0.89, 0.8641, 0.884], ["O", 0.6364, 0.6514, 0.9748], ["O", 0.5732, 0.0374, 0.842], ["O", 0.8682, 0.9047, 0.7156], ["O", 0.616, 0.1407, 0.9834], ["O", 0.0598, 0.1118, 0.7867], ["Hf", 0.1872, 0.7208, 0.687], ["O", 0.7376, 0.9693, 0.5505], ["O", 0.4602, 0.6948, 0.5701], ["O", 0.6984, 0.1816, 0.8886], ["O", 0.1926, 0.9392, 0.9484], ["O", 0.9629, 0.8359, 0.9703], ["O", 0.4888, 0.934, 0.7573], ["Hf", 0.1119, 0.0968, 0.6022], ["O", 0.4378, 0.7197, 0.8672], ["O", 0.3074, 0.6497, 0.7341], ["O", 0.0392, 0.26, 0.5793], ["O", 0.0402, 0.7963, 0.6573], ["Hf", 0.2014, 0.0602, 0.8274], ["O", 0.8045, 0.0188, 0.9445], ["Hf", 0.9009, 0.028, 0.7697], ["O", 0.7908, 0.2438, 0.5986], ["Hf", 0.4819, 0.6327, 0.6291], ["O", 0.8185, 0.2541, 0.4983], ["O", 0.666, 0.5765, 0.6307], ["O", 0.0657, 0.6535, 0.7353], ["Hf", 0.245, 0.553, 0.8057], ["O", 0.1406, 0.6197, 0.4697], ["O", 0.1609, 0.2172, 0.8521], ["Hf", 0.742, 0.9867, 0.8746], ["Hf", 0.373, 0.4612, 0.7231], ["O", 0.1991, 0.4425, 0.7482], ["O", 0.1083, 0.9258, 0.8688], ["O", 0.8518, 0.2025, 0.8099], ["Hf", 0.0367, 0.4733, 0.7178], ["O", 0.831, 0.1672, 0.7234], ["O", 0.6638, 0.4457, 0.7452], ["O", 0.964, 0.4806, 0.5951], ["O", 0.2835, 0.4083, 0.665], ["Hf", 0.896, 0.3593, 0.5447], ["Hf", 0.6644, 0.3918, 0.6084], ["Hf", 0.7534, 0.2968, 0.7663], ["O", 0.234, 0.4787, 0.5712], ["Hf", 0.5801, 0.672, 0.9034], ["O", 0.6322, 0.1337, 0.4645], ["Hf", 0.1333, 0.3995, 0.6175], ["Hf", 0.9061, 0.9278, 0.651], ["O", 0.0152, 0.3395, 0.6713], ["O", 0.7659, 0.0532, 0.6464], ["O", 0.596, 0.1883, 0.7721], ["O", 0.5289, 0.5009, 0.9144], ["O", 0.5234, 0.9695, 0.5967], ["O", 0.51, 0.7207, 0.7869], ["O", 0.2801, 0.4945, 0.8676]]}, "structure_after_r2scan": {"lattice_angstrom": [[10.99, 0.0, 0.0], [0.0, 10.99, 0.0], [0.0, 0.0, 30.645]], "sites_fractional": [["Si", 0.0209, 0.0068, 0.4478], ["Si", 0.2251, 0.2125, 0.4483], ["Si", 0.0311, 0.5209, 0.4536], ["Si", 0.2453, 0.7203, 0.4481], ["Si", 0.5235, 0.037, 0.4486], ["Si", 0.7474, 0.2238, 0.451], ["Si", 0.5223, 0.5272, 0.447], ["Si", 0.7374, 0.7243, 0.4499], ["Ge", 0.1239, 0.3697, 0.4077], ["Si", 0.3779, 0.1284, 0.4032], ["Ge", 0.1308, 0.8648, 0.4056], ["Si", 0.3811, 0.6224, 0.401], ["Ge", 0.634, 0.3735, 0.4086], ["Si", 0.881, 0.1197, 0.4044], ["Ge", 0.627, 0.8759, 0.4076], ["Si", 0.8863, 0.6239, 0.4076], ["Si", 0.9986, 0.2503, 0.3593], ["Ge", 0.2532, 0.9981, 0.3588], ["Si", 0.9997, 0.7497, 0.3592], ["Ge", 0.2495, 0.4957, 0.3587], ["Si", 0.5026, 0.255, 0.3597], ["Ge", 0.7522, 0.9995, 0.3588], ["Si", 0.5014, 0.7539, 0.3588], ["Ge", 0.7557, 0.5016, 0.3602], ["Si", 0.1236, 0.1264, 0.3138], ["Si", 0.3764, 0.3736, 0.3138], ["Si", 0.1236, 0.6264, 0.3138], ["Si", 0.3764, 0.8736, 0.3138], ["Si", 0.6236, 0.1264, 0.3138], ["Si", 0.8764, 0.3736, 0.3138], ["Si", 0.6236, 0.6264, 0.3138], ["Si", 0.8764, 0.8736, 0.3138], ["Si", 0.9986, 0.0014, 0.27], ["Si", 0.2514, 0.2486, 0.27], ["Si", 0.9986, 0.5014, 0.27], ["Si", 0.2514, 0.7486, 0.27], ["Si", 0.4986, 0.0014, 0.27], ["Si", 0.7514, 0.2486, 0.27], ["Si", 0.4986, 0.5014, 0.27], ["Si", 0.7514, 0.7486, 0.27], ["Ge", 0.1236, 0.3736, 0.2251], ["Si", 0.3764, 0.1264, 0.2251], ["Ge", 0.1236, 0.8736, 0.2251], ["Si", 0.3764, 0.6264, 0.2251], ["Ge", 0.6236, 0.3736, 0.2251], ["Si", 0.8764, 0.1264, 0.2251], ["Ge", 0.6236, 0.8736, 0.2251], ["Si", 0.8764, 0.6264, 0.2251], ["Si", 0.9986, 0.2486, 0.1793], ["Ge", 0.2514, 0.0014, 0.1793], ["Si", 0.9986, 0.7486, 0.1793], ["Ge", 0.2514, 0.5014, 0.1793], ["Si", 0.4986, 0.2486, 0.1793], ["Ge", 0.7514, 0.0014, 0.1793], ["Si", 0.4986, 0.7486, 0.1793], ["Ge", 0.7514, 0.5014, 0.1793], ["Si", 0.1236, 0.1264, 0.1345], ["Si", 0.3764, 0.3736, 0.1345], ["Si", 0.1236, 0.6264, 0.1345], ["Si", 0.3764, 0.8736, 0.1345], ["Si", 0.6236, 0.1264, 0.1345], ["Si", 0.8764, 0.3736, 0.1345], ["Si", 0.6236, 0.6264, 0.1345], ["Si", 0.8764, 0.8736, 0.1345], ["Si", 0.9939, 0.0112, 0.0893], ["Si", 0.2526, 0.2474, 0.0901], ["Si", 0.9918, 0.5035, 0.0899], ["Si", 0.2556, 0.7492, 0.091], ["Si", 0.4954, 0.9986, 0.0886], ["Si", 0.745, 0.2596, 0.0892], ["Si", 0.4985, 0.4987, 0.0901], ["Si", 0.7508, 0.7499, 0.0884], ["Ge", 0.1211, 0.3736, 0.0477], ["Si", 0.3722, 0.1236, 0.0431], ["Ge", 0.119, 0.8734, 0.0514], ["Si", 0.3801, 0.624, 0.0444], ["Ge", 0.6215, 0.3828, 0.0415], ["Si", 0.8574, 0.1387, 0.0402], ["Ge", 0.6172, 0.8698, 0.0415], ["Si", 0.868, 0.6219, 0.0424], ["Si", 0.0425, 0.2595, 0.9896], ["Ge", 0.2148, 0.0102, 0.0001], ["Si", 0.0148, 0.7392, 0.0054], ["Ge", 0.222, 0.5255, 0.0022], ["Si", 0.5107, 0.2328, 0.0006], ["Ge", 0.7213, 0.0218, 0.9962], ["Si", 0.5166, 0.7236, 0.9966], ["Ge", 0.7449, 0.5077, 0.9884], ["Hf", 0.095, 0.4727, 0.8943], ["O", 0.2398, 0.9737, 0.6045], ["O", 0.3129, 0.7671, 0.4923], ["Hf", 0.3875, 0.3995, 0.9115], ["O", 0.5419, 0.2358, 0.5999], ["O", 0.8786, 0.5977, 0.6874], ["O", 0.4134, 0.0944, 0.6729], ["O", 0.2983, 0.8698, 0.6973], ["O", 0.8959, 0.6657, 0.8051], ["La", 0.2249, 0.6905, 0.5545], ["O", 0.4468, 0.7639, 0.9522], ["O", 0.6665, 0.3818, 0.8189], ["Hf", 0.008, 0.289, 0.8187], ["Hf", 0.4977, 0.8803, 0.8292], ["Hf", 0.6631, 0.0837, 0.5916], ["Hf", 0.895, 0.7379, 0.7472], ["O", 0.9457, 0.1193, 0.8959], ["O", 0.4727, 0.4422, 0.6164], ["O", 0.0102, 0.7268, 0.564], ["Hf", 0.4486, 0.119, 0.7421], ["Hf", 0.6041, 0.5642, 0.7954], ["O", 0.2391, 0.4774, 0.9463], ["La", 0.3843, 0.3602, 0.5398], ["O", 0.9333, 0.3649, 0.8741], ["O", 0.4335, 0.2805, 0.8661], ["O", 0.1805, 0.7137, 0.824], ["O", 0.4551, 0.4848, 0.491], ["O", 0.6635, 0.6177, 0.851], ["O", 0.9769, 0.4636, 0.4983], ["O", 0.0515, 0.6427, 0.8923], ["O", 0.0998, 0.5685, 0.654], ["O", 0.7824, 0.9708, 0.8117], ["O", 0.4432, 0.2998, 0.7103], ["Hf", 0.0032, 0.9619, 0.9241], ["O", 0.0449, 0.3331, 0.9437], ["O", 0.6189, 0.6364, 0.4624], ["O", 0.6294, 0.854, 0.8822], ["O", 0.1221, 0.6487, 0.9862], ["O", 0.7742, 0.7698, 0.4994], ["Hf", 0.9469, 0.6517, 0.6212], ["O", 0.1217, 0.1103, 0.4611], ["O", 0.8908, 0.2332, 0.9921], ["O", 0.0911, 0.119, 0.9849], ["O", 0.4306, 0.2971, 0.9631], ["O", 0.2975, 0.701, 0.6338], ["O", 0.9899, 0.8709, 0.7828], ["O", 0.2468, 0.2377, 0.6114], ["Hf", 0.585, 0.2294, 0.8421], ["O", 0.3385, 0.945, 0.8451], ["La", 0.5537, 0.8311, 0.5247], ["Hf", 0.8598, 0.256, 0.9187], ["O", 0.5008, 0.5849, 0.6979], ["Hf", 0.3976, 0.2764, 0.6463], ["O", 0.8281, 0.7967, 0.6126], ["O", 0.73, 0.4444, 0.5528], ["O", 0.5087, 0.8002, 0.6629], ["O", 0.0086, 0.0949, 0.6554], ["O", 0.7435, 0.3742, 0.6679], ["Hf", 0.7001, 0.5553, 0.6939], ["O", 0.9754, 0.9821, 0.5841], ["O", 0.2761, 0.2563, 0.4948], ["O", 0.4202, 0.4955, 0.7869], ["O", 0.712, 0.6769, 0.7438], ["Hf", 0.0017, 0.7683, 0.8411], ["O", 0.9278, 0.3873, 0.7597], ["O", 0.9708, 0.9423, 0.4922], ["Hf", 0.3856, 0.9383, 0.6398], ["O", 0.0903, 0.4578, 0.8254], ["O", 0.3134, 0.1296, 0.7802], ["Hf", 0.8893, 0.8637, 0.5422], ["La", 0.2636, 0.7809, 0.9001], ["Hf", 0.8656, 0.2275, 0.6604], ["Hf", 0.4476, 0.7759, 0.7261], ["O", 0.4688, 0.9915, 0.4945], ["O", 0.8905, 0.8691, 0.8822], ["O", 0.6351, 0.6488, 0.9742], ["O", 0.5758, 0.0457, 0.8438], ["O", 0.8636, 0.9086, 0.7144], ["O", 0.6127, 0.1387, 0.9805], ["O", 0.0538, 0.1134, 0.7884], ["Hf", 0.1828, 0.7251, 0.6858], ["O", 0.7329, 0.9695, 0.5494], ["O", 0.4551, 0.6952, 0.569], ["O", 0.7106, 0.195, 0.8894], ["O", 0.1946, 0.946, 0.9465], ["O", 0.9682, 0.8299, 0.9676], ["O", 0.4824, 0.9417, 0.7569], ["Hf", 0.106, 0.0999, 0.6003], ["O", 0.4381, 0.7298, 0.8659], ["O", 0.3033, 0.6542, 0.7325], ["O", 0.0331, 0.2628, 0.5778], ["O", 0.0355, 0.8012, 0.6566], ["Hf", 0.1988, 0.0685, 0.8279], ["O", 0.7969, 0.0106, 0.9448], ["Hf", 0.8945, 0.0315, 0.7692], ["O", 0.7861, 0.2469, 0.597], ["Hf", 0.4749, 0.6357, 0.6283], ["O", 0.816, 0.257, 0.4964], ["O", 0.6598, 0.5796, 0.6294], ["O", 0.0601, 0.657, 0.7338], ["Hf", 0.2392, 0.5537, 0.8068], ["O", 0.1412, 0.62, 0.468], ["O", 0.155, 0.2241, 0.8536], ["Hf", 0.7426, 0.9925, 0.8755], ["Hf", 0.368, 0.4661, 0.7231], ["O", 0.194, 0.4475, 0.7481], ["O", 0.1075, 0.9287, 0.8678], ["O", 0.8445, 0.2028, 0.8075], ["Hf", 0.0328, 0.4759, 0.7168], ["O", 0.8259, 0.1704, 0.7213], ["O", 0.6572, 0.4489, 0.7432], ["O", 0.9575, 0.4836, 0.5941], ["O", 0.2789, 0.4137, 0.665], ["Hf", 0.8911, 0.3625, 0.543], ["Hf", 0.6595, 0.3948, 0.6071], ["Hf", 0.7496, 0.301, 0.7638], ["O", 0.227, 0.4824, 0.5701], ["Hf", 0.5785, 0.6785, 0.9033], ["O", 0.6321, 0.1334, 0.4624], ["Hf", 0.1281, 0.4026, 0.6165], ["Hf", 0.9009, 0.931, 0.6496], ["O", 0.0105, 0.3429, 0.6704], ["O", 0.7606, 0.0561, 0.6444], ["O", 0.5923, 0.1927, 0.7724], ["O", 0.5158, 0.511, 0.9138], ["O", 0.5186, 0.9735, 0.5959], ["O", 0.5087, 0.7272, 0.7858], ["O", 0.2724, 0.5016, 0.8688]]}, "definitions": "The barrier for holes is the channel's valence edge less the insulator's, and that for electrons is the insulator's conduction edge less the channel's. By our own rule, the glass's valence edge passes over one filled level for every 20 anions, which in oxides usually puts it 0.2 to 0.7 eV under the highest, and with nitrogen can put it further. Its conduction edge passes over up to as many empty levels that are spread over fewer than ten atoms.", "run_times": ["r²SCAN and HSE06 on the channel's crystal in our DFT code (8 atoms): 120 s on 16 vCPUs (Intel Xeon).", "melt, quench and vibrations of the glass with PET-MAD, 6 runs (106 atoms): 1,339 to 1,938 s each on 4 vCPUs (AMD EPYC).", "r²SCAN relaxation of the glass in our DFT code, 6 runs (106 atoms): 173 to 441 s each on 16 vCPUs (AMD EPYC, Intel Xeon).", "levels of the glass in our DFT code, once with HSE06 and twice with dielectric-dependent PBE0, 6 runs (106 atoms): 516 to 2,639 s each on 16 vCPUs (AMD EPYC, Intel Xeon).", "melt and quench of the insulator on the channel with PET-MAD, 10 runs (216 atoms): 539 to 1,127 s each on 16 vCPUs (AMD EPYC, Intel Xeon).", "r²SCAN relaxation of the stack in our DFT code, 10 runs (216 atoms): 195 to 488 s each on 16 vCPUs (AMD EPYC, Intel Xeon)."]}